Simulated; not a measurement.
{"step": "Ir(CH2CHCH2)3* → Ir(CH2CHCH2)2* + CH2CHCH2*", "covered_by": "O*, 14 in the cell, or 7.7 a nm²", "face": "Ir(211)", "about": "Part of a network of reactions for the thermal atomic layer deposition of Ir on itself. The slab was cut from the crystal at rev-vdW-DF2's lattice (a = 3.859 Å), and is 8.5 Å thick, with its lowest 50% of atoms held. It has (111) terraces three atoms wide, between (100) steps. In rev-vdW-DF2's tests of this slab with Cl, CO and an adatom, a finer k-mesh than the energies' moved an energy of adsorption by up to 0.008 eV (0.4%), a wider cell (where the site was the same) by 0.009 eV (0.5%), and more held layers by 0.02 eV (1.2%), where the percentages are of those energies' mean size.", "method": "Plane-wave PAW DFT in our DFT code. rev-vdW-DF2 made the structures and vibrations, from starts that learned potentials proposed, and r²SCAN+rVV10, optB88-vdW and RPBE are single points on those structures. optB88-vdW is close kin to rev-vdW-DF2, so their agreement shows little. RPBE has no dispersion, so it binds large fragments too weakly, to the slab and to each other. A star marks what is adsorbed. Energies are electronic, with no zero-point energy unless they say so. PET-MAD ran with D3 dispersion. The slab is Ir120, with its lowest 60 atoms held, in a cell of 1.82 nm² by 27.5 Å, with a dipole correction. Its k-mesh is 2×2 shifted for structures and 2×2 shifted for energies, which are extrapolated from a Gaussian smearing of 0.2 eV. Each energy had a search for lower electronic states. rev-vdW-DF2's also tested for a magnet, and the other methods have spin only where it found one. In a bond or a structure the slab's atoms are marked (s) and the layer's (l), and z is from the slab's highest atom under the layer alone. Atoms count as bonded within 1.22 times the sum of their covalent radii plus 0.1 Å, and hollows of different stacking aren't told apart. Wavenumbers are with the slab held still, so by the reduced mass the stretch of a bond to one of its atoms is too low, by up to about half where that atom is much the lighter. The layer is held still too, so the stretch of a heavy atom's bond to one of its light atoms can be several times too low. The layer's copies are spectators, and whatever the equation names is added to them. Every structure has that same count, which stay whole on the slab but are arranged anew, and its energy is taken against the layer alone, as its own search arranged it, which needn't be the lowest way. What is added can squeeze the spectators into the rest of a small cell, which can cost more than on a wide face at this coverage. Only a metal atom that is added, bare or in a complex, may bond to spectators, and not if one of its ligands is their like. Any other bond to one counts as another species, and so as another step. Whether such a layer would form, or last at a process's temperature, isn't tested here. Each reactant and product is at its lowest found, in a cell of its own with the whole layer. But Ir(CH2CHCH2)3* was sought by landing the free molecule, so a lower form may lie behind a barrier. A path may pass through such a form, and the values still count from the given one.", "the_layer_alone_in_rev-vdW-DF2": {"copies_by_their_bonds": {"O to 2 Ir": 10, "O to 3 Ir": 4}}, "search": "The learned potential PET-MAD began 32 scans, tried tops in 80 further arrangements of the spectators, and refined the lowest. DFT tried 3 of its lowest paths, and a lower one may exist. Moves between sites, of the spectators too, are taken to be faster than the step.", "known_errors": ["Against 15 barriers of small molecules on Ru, Rh, Ir and NiAl, derived from measurements (three are those of functionals that match molecular beams, one of them RPBE), the mean absolute error was 0.41 eV (46% of the mean size) in rev-vdW-DF2, 0.50 (55%) in r²SCAN+rVV10, 0.35 (39%) in optB88-vdW and 0.16 (18%) in RPBE. On average rev-vdW-DF2 put the 7 from the gas 0.56 eV (77%) too low, the 5 splittings on the surface 0.29 eV (31%) too low and the 3 recombinations 0.28 eV (22%) too high. In rev-vdW-DF2, 29 differences between them of over 0.2 eV (0.87 on average) were 58% off, and 86% had the right sign. So rev-vdW-DF2 missed our pass mark (0.2 eV and 25%, with differences under 50% off and 85% right in sign). RPBE met it. Trends between faces are barely tested. No measured case had a halogen, a precursor or a large ligand, or was on Mo or a silicide.", "In all 26 whole reactions that were checked against tabulated enthalpies (of metal halides, carbonyls and RuO₄), all four methods put the way from the gaseous precursor to the film too far uphill, by a mean 1.6 to 1.9 eV a molecule (47% to 57% of the mean size). Their spread doesn't show this error, and how it's shared among the steps is unknown.", "That check is of clean faces. Among spectators only two values were checked, water's binding among O on Ru and CO's barrier to burning among O on Rh (with 0.44 of a layer, against the measured 0.5), and the mean absolute error was 0.18 eV (20% of the mean size) in rev-vdW-DF2, 0.33 (37%) in r²SCAN+rVV10, 0.18 (21%) in optB88-vdW and 0.27 (30%) in RPBE. These are too few for a pass.", "A lower arrangement may exist. A fragment that is no step's reactant has seldom had such a start.", "Of 161 random states and tops on covered faces, a search twice as long from another seed found one lower by over 0.1 eV for 29 (18%), by 1.12 eV at most, and only a higher one for 25. It found one for 1 of the 2 that had none.", "In 14 random cases with no spin in the narrower cells, VASP's r²SCAN+rVV10 gave the saddles' heights over their two ends within 0.008 eV of this program's on average (1.0% of their mean size), and 0.04 eV at worst."], "outcome": "The top is a saddle that was converged on DFT's forces, with a negative curvature along its mode. DFT relaxations from its two sides gave the structures before and after it. Those could stop at 0.05 eV/Å, so either may be a shelf and no true minimum.", "top_above_the_reactants_eV": {"covered": {"rev-vdW-DF2": 0.79, "r²SCAN+rVV10": 0.45, "optB88-vdW": 1.06, "RPBE": 2.36, "range": "1.91 eV, 164% of their mean size (0.61 eV without RPBE)"}, "clean": {"rev-vdW-DF2": 0.21, "r²SCAN+rVV10": 0.23, "optB88-vdW": 0.19, "RPBE": 0.16}}, "top_above_the_free_molecule_eV": {"covered": {"rev-vdW-DF2": -1.36, "r²SCAN+rVV10": -2.18, "optB88-vdW": -1.32, "RPBE": 2.26, "range": "4.44 eV, 249% of their mean size (0.86 eV without RPBE)", "signs": "differ, but only by RPBE's"}, "clean": {"rev-vdW-DF2": -5.31, "r²SCAN+rVV10": -6.09, "optB88-vdW": -5.13, "RPBE": -2.7}}, "rise_of_the_top_from_the_clean_face_eV": {"rev-vdW-DF2": 3.96, "r²SCAN+rVV10": 3.9, "optB88-vdW": 3.81, "RPBE": 4.96, "range": "1.15 eV, 28% of their mean size (0.15 eV without RPBE)", "signs": "agree"}, "entrance": "PET-MAD pressed the molecule through the layer onto the slab and lifted it off in several ways, and DFT relaxed only the highest point of the lowest one or two, with the height of its centre held and springs that keep its bonds from stretching far, which can raise it. A point whose layer then moved by over 0.8 Å is passed over, so the easiest way in may be lower. It lay 3.6 Å from the slab, and at -0.29 eV against the free molecule in rev-vdW-DF2. So no clear barrier over the gas was seen, but the potential may hide one further in.", "rates": {"about": "By transition-state theory, at kT/h over the highest in free energy of the top and the two sides, with no tunnelling, diffusion or count of equivalent paths. Where two fragments meet, a constant is per site, and is to be multiplied by both coverages. The adsorbate's atoms vibrate harmonically on a rigid slab, with imaginary modes and those under 50 cm⁻¹ raised to that, which understates the entropy of what is loosely bound. They leave out the layer's own vibrations and the entropy of its arrangements. The products apart have no energy here, so no rise to them is counted.", "°C": [200, 300, 400], "forward": {"rev-vdW-DF2_zero_point_change_to_the_top_eV": -0.08, "rev-vdW-DF2_prefactor_over_the_top_at_300_°C_per_s": "1.3e+12", "log10_rate_constant_per_s": {"rev-vdW-DF2": [4.5, 5.8, 6.8], "r²SCAN+rVV10": [8.1, 8.8, 9.3], "optB88-vdW": [1.6, 3.5, 4.8], "RPBE": [-12.2, -8.0, -5.0], "range": [20.3, 16.8, 14.3], "range_without_RPBE": [6.5, 5.3, 4.5]}}, "from_the_gas": {"about": "Of an ideal gas that is trapped at every collision, and then either leaves or takes this step, on 15 sites a nm². It assumes a free way to where the path begins, which may be a ready hole in the layer, so the real chance may be orders of magnitude lower.", "collisions_per_site_and_s_at_10_Pa": [4500.0, 4100.0, 3800.0], "log10_chance_per_collision_if_the_way_in_is_free": {"rev-vdW-DF2": [0.0, 0.0, 0.0], "r²SCAN+rVV10": [0.0, 0.0, 0.0], "optB88-vdW": [0.0, 0.0, 0.0], "RPBE": [-31.6, -27.2, -24.1], "range": [31.6, 27.2, 24.1], "range_without_RPBE": [0.0, 0.0, 0.0]}}}, "in_rev-vdW-DF2": {"apart": {"Ir(CH2CHCH2)3*": "C to 1 Ir; Ir to a spectator's O"}, "along_the_path": {"before": {"eV_against_the_top_on_the_structures_mesh": -0.61, "parting_Ir1–C7_Å": 2.18, "bonded": "Ir to 5 Ir; C to 1 Ir (×5)"}, "top": {"eV_against_the_top_on_the_structures_mesh": 0.0, "parting_Ir1–C7_Å": 2.99, "bonded": "Ir to 5 Ir; C to 1 Ir (×4)"}, "after": {"eV_against_the_top_on_the_structures_mesh": -0.28, "parting_Ir1–C7_Å": 4.12, "bonded": "Ir to 5 Ir; C to 1 Ir (×4)"}}, "at_the_top": {"bonds_to_the_slab_Å": {"Ir1–Ir(s)": [2.7, 2.7, 2.78, 2.79, 2.93], "C2–Ir(s)": [2.15], "C10–Ir(s)": [2.17], "C18–Ir(s)": [2.25], "C21–Ir(s)": [2.13]}, "own_bonds_Å": {"C2–C5": 1.45, "C5–C7": 1.36, "Ir1–C13": 2.23, "C10–C13": 1.47, "Ir1–C15": 2.2, "C13–C15": 1.41, "C18–C21": 1.49, "Ir1–C23": 2.17, "C21–C23": 1.5}, "bader_charge_e": 0.22, "bader_charges_e": {"Ir1": 0.27, "C2": -0.11, "C5": -0.02, "C7": -0.07, "C10": -0.11, "C13": -0.07, "C15": -0.09, "C18": -0.1, "C21": -0.09, "C23": -0.11}, "work_function_eV": {"the_layer_alone": 6.82, "with_it": 5.49}, "wavenumbers_cm-1": "161i 73 89 96 118 129 146 177 200 224 231 251 274 287 348 354 361 385 413 444 478 485 508 561 647 682 698 758 769 783 880 900 912 935 941 953 957 969 981 1011 1021 1038 1044 1055 1078 1087 1157 1173 1185 1256 1270 1296 1371 1385 1394 1395 1422 1439 1475 1547 2942 2957 2969 2978 2979 3005 3037 3039 3051 3053 3064 3074 3094 3150 3165", "to_the_nearest_spectators_Å": ["H14–O(l) 1.96", "H22–O(l) 2.41", "H11–O(l) 2.44"], "structure_Å": "Ir1 0.00 0.00 0.86; C2 -3.41 0.73 1.90; H3 -4.31 1.36 1.89; H4 -3.66 -0.30 2.18; C5 -2.29 1.31 2.61; H6 -2.14 2.39 2.52; C7 -1.45 0.59 3.41; H8 -1.67 -0.44 3.67; H9 -0.67 1.09 3.99; C10 -1.15 -2.46 1.95; H11 -1.21 -3.54 2.14; H12 -1.81 -1.94 2.66; C13 0.23 -1.99 1.84; H14 0.85 -2.64 1.22; C15 0.96 -1.02 2.56; H16 2.05 -1.03 2.44; H17 0.61 -0.62 3.51; C18 1.91 4.04 1.66; H19 1.42 4.99 1.90; H20 2.63 3.73 2.42; C21 0.97 2.97 1.18; H22 -0.07 3.32 1.18; C23 1.11 1.61 1.80; H24 0.69 1.64 2.81; H25 2.16 1.31 1.91; Ir(s) -0.35 1.18 -1.54; Ir(s) 0.16 -1.49 -1.48; Ir(s) 2.06 0.25 -0.86; Ir(s) -2.52 0.77 -0.06; Ir(s) -1.96 -1.99 0.00; Ir(s) 3.38 4.63 0.06; Ir(s) 1.54 2.92 -0.87; O(l) 1.87 -3.98 0.22; O(l) -0.70 5.29 -0.06; O(l) -0.68 -5.75 1.22"}}, "notes": ["Ir(CH2CHCH2)3* is bound differently on the clean face (Ir to 5 Ir; C to 1 Ir (×4); C to 2 Ir; H to 1 Ir), so the two faces' values are of unlike states."], "run_times": ["a search for a fragment's layers with the learned potential PET-MAD (158 atoms): 4,424 s on 16 vCPUs (AMD EPYC).", "anneals by molecular dynamics, and relaxations with a learned potential, and not DFT (134 atoms): 85 s on one shared H100.", "relaxations with a learned potential, and not DFT (134 atoms): 1 s on one shared H100.", "rev-vdW-DF2 relaxation of a slab in our DFT code, 4 runs (134 atoms): 183 to 268 s each on 16 vCPUs (AMD EPYC, Intel Xeon).", "rev-vdW-DF2 single point on a slab in our DFT code, with a search for lower electronic states, 4 runs (134 to 159 atoms): 111 to 935 s each on 16 vCPUs (AMD EPYC, Intel Xeon).", "a search for a fragment's poses with the learned potential PET-MAD (145 atoms): 1,991 s on 16 vCPUs (Intel Xeon).", "a search for a step's saddles with the learned potential PET-MAD, 2 runs (145 to 159 atoms): 4,194 to 4,342 s each on 16 vCPUs (AMD EPYC, Intel Xeon).", "a search for a fragment's poses among spectators with the learned potential PET-MAD (159 atoms): 1,537 s on 16 vCPUs (AMD EPYC).", "rev-vdW-DF2 search for a saddle and its ends in our DFT code, with the learned potential PET-MAD choosing the steps (159 atoms): 6,098 s on 16 vCPUs (Intel Xeon).", "r²SCAN+rVV10 single point on a slab in our DFT code, with a search for lower electronic states, 2 runs (134 to 159 atoms): 479 to 823 s each on 16 vCPUs (Intel Xeon).", "optB88-vdW single point on a slab in our DFT code, with a search for lower electronic states, 2 runs (134 to 159 atoms): 332 to 428 s each on 16 vCPUs (Intel Xeon).", "RPBE single point on a slab in our DFT code, with a search for lower electronic states, 2 runs (134 to 159 atoms): 162 to 224 s each on 16 vCPUs (Intel Xeon).", "rev-vdW-DF2 force constants of an adsorbate by finite differences in our DFT code, 5 runs (159 atoms): 1,417 to 4,548 s each on 16 vCPUs (AMD EPYC, Intel Xeon)."]}